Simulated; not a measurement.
{"title": "Diffusion of Bi through ZrSi₂, by Si vacancies", "series": ["Bi in silicides, on a non-metal's site", "Guests in ZrSi₂, on the Si site"], "method": "Plane-wave PAW DFT in our DFT code, in a neutral periodic cell of the ideal crystal, of fixed size, at 0 K, with no zero-point energy or spin–orbit coupling. The learned potential PET-MAD-S 1.6 proposed starting structures, and gives none of the values. r²SCAN relaxed them with quicker settings: a 2×2×2 k-mesh, a smearing of 0.2 eV, coarser grids, larger cores for a host's late metals, and plane waves that fade out around 390 eV. r²SCAN's energies are single points at those structures, on a 5×5×5 mesh (interpolated from a coarser one) with that cutoff at 390 eV and a search for lower electronic and magnetic states, and are extrapolated from a smearing of 0.1 eV to none. PBEsol, RPBE and optB86b-vdW gave single points on the coarse mesh, with spin only where r²SCAN has moments and with those structures stretched to each one's own lattice, and take r²SCAN's correction for the mesh.", "search": "The potential found 28 forms and tried 90 paths between them. r²SCAN then made 22 relaxations, screened the saddles that could matter by single points, and made 10 climbing-image elastic bands, from bent starts. No saddle's vibrations were calculated. The search allows one vacancy, within 5.1 Å of the guest, and at most one host atom on a wrong site, so it leaves out clusters of vacancies. This is diffusion through the perfect lattice, while in a real film grain boundaries are often much faster.", "definitions": "The migration barrier is the highest saddle of the lowest path found on which the guest can travel without end, over the defect's lowest form. The pair has to travel as a whole, so the vacancy must also get round the guest, or leave it and come back. A binding energy is positive where the two attract. The activation energies are the highest saddle over the lone guest on its site, with and without the cost of making the vacancy, and hold at low temperature while few guests are paired. But where a vacancy costs less than the binding energy, most guests on these sites are paired in equilibrium, so the one with equilibrium vacancies counts from the pair, and equals the migration barrier. Clusters aren't allowed for. A guest that prefers another sort of site has to pay that difference too. A removed host atom goes to a reservoir at either of two limits. Each is where the host meets that pure element (hexagonal close-packed Zr; diamond-cubic Si) or, if that comes first, where the other element's vacancies cost nothing. Each method has its own limits, which are named as in r²SCAN. These are outer bounds, which ignore antisites, the host's other compounds and any that the guest would form. A relaxation volume is by how much the defect would swell the crystal at a fixed shape (which the bulk modulus also assumes), and directions are on the conventional cell's three axes.", "known_errors": "Against measurements, the main method's activation energies with equilibrium vacancies, taken at a pure element's chemical potential or midway between the two and not at these records' narrower limits, were 51% off on average (2.25 eV, and at worst 101% too high, for Mo in MoSi₂) for 10 cases in TiC, ZrC, NbC, NiAl, MoSi₂, TiSi₂, CoSi₂ and TiN, and 9 were too high. That misses our mark for the values. The other functionals erred alike. The cell's size and the search's limits explain a part. The rest, which wasn't tested, is probably that real samples are off stoichiometry, and diffuse by clusters of defects or along boundaries. So diffusion in a real film may be many decades faster. The barrier wasn't checked apart from the other terms. In tests, a final mesh 1.6 times as dense moved 9 barriers by 0.01 eV on average (0.4% of their size, and 0.03 eV at most), and 21 vacancies' formation energies by 0.03 eV on average (1.4% of their size, and 0.13 eV at most). Cells of twice the size moved 14 barriers by 0.09 eV on average (3.0% of their size, and 0.39 eV at most), and 12 vacancies' formation energies by 0.07 eV on average (2.3% of their size, and 0.29 eV at most). VASP in our DFT code's place moved 7 barriers by 0.01 eV on average (0.3% of their size, and 0.02 eV at most), and 4 vacancies' formation energies by 0.01 eV on average (0.3% of their size, and 0.02 eV at most). The search can miss a lower path or form. Of 53 routes that a test searched again, twice as hard and with other potentials, 4 ended with a saddle or a resting form over 0.1 eV lower, and 2 with one that much higher, by up to 23% of the barrier. Binding energies are less sure in proportion. The denser mesh moved 7 of them by 0.03 eV on average (9% of their size, and 0.06 eV at most), and the larger cells moved 10 by 0.04 eV (10%, and 0.14 eV at most).", "host": {"name": "ZrSi₂", "structure": "ZrSi₂ type (C49)", "space_group": "Cmcm (63)", "r²SCAN lattice constants, Å": [3.688, 14.868, 3.666], "r²SCAN bulk modulus, GPa": 133, "supercell": "120 sites, at least 13.93 Å from their images", "formation energy, eV per atom": {"r²SCAN": -0.66, "PBEsol": -0.76, "RPBE": -0.63, "optB86b-vdW": -0.67}, "r²SCAN mean Bader charges, e": {"Zr": 1.44, "Si": -0.72}, "r²SCAN chemical potentials, in eV from the pure elements'": {"Zr-rich (where Si vacancies cost nothing)": {"Zr": -0.4, "Si": -0.79}, "Si-rich": {"Zr": -1.99, "Si": 0.0}}}, "values": {"migration barrier, eV": {"r²SCAN": 1.06, "PBEsol": 1.0, "RPBE": 0.97, "optB86b-vdW": 0.97}, "vacancy's formation energy, eV": {"against pure Si": {"r²SCAN": 0.79, "PBEsol": 1.18, "RPBE": 0.83, "optB86b-vdW": 1.02}, "Zr-rich (where Si vacancies cost nothing)": {"r²SCAN": 0.0, "PBEsol": 0.04, "RPBE": 0.0, "optB86b-vdW": 0.02}, "Si-rich": {"r²SCAN": 0.79, "PBEsol": 1.18, "RPBE": 0.83, "optB86b-vdW": 1.02}}, "activation energy with equilibrium vacancies, eV": {"Zr-rich (where Si vacancies cost nothing)": {"r²SCAN": 1.06, "PBEsol": 1.0, "RPBE": 0.97, "optB86b-vdW": 0.97}, "Si-rich": {"r²SCAN": 1.47, "PBEsol": 1.74, "RPBE": 1.38, "optB86b-vdW": 1.54}}, "binding energy of the lowest pair, eV": {"r²SCAN": 0.38, "PBEsol": 0.44, "RPBE": 0.42, "optB86b-vdW": 0.45}, "activation energy at a fixed concentration of vacancies, eV": {"r²SCAN": 0.68, "PBEsol": 0.56, "RPBE": 0.55, "optB86b-vdW": 0.52}, "the path's highest hop that moves the guest": {"in which": "the guest moves 2.0 Å", "its top over the lowest pair, eV": {"r²SCAN": 0.45, "PBEsol": 0.4, "RPBE": 0.34, "optB86b-vdW": 0.37}}, "directions": "That barrier is for travel along [1 0 0] or any equivalent. A vacancy that goes further than 5.1 Å from the guest wasn't tried, and might open more directions at that barrier.", "migration barrier within the (0 1 0) plane or any equivalent (an upper bound), eV": {"r²SCAN": 1.08, "PBEsol": 1.01, "RPBE": 0.99, "optB86b-vdW": 0.99}, "migration barrier in all three dimensions (an upper bound), eV": {"r²SCAN": 2.74, "PBEsol": 2.68, "RPBE": 2.61, "optB86b-vdW": 2.71}, "agreement": "r²SCAN, PBEsol, RPBE and optB86b-vdW put the migration barrier from 0.97 to 1.06 eV, a spread of 8% of r²SCAN's value."}, "rates": {"about": "Each is log₁₀ of a rate in s⁻¹, as ν exp(−E/kT) with that functional's energy. ν is 5.1 THz, the frequency in a sine-shaped well of the limiting hop's r²SCAN height, length and mass. That leaves out the entropy and the number of equivalent hops, which can add two or more decades, and an error of 0.1 eV is 0.75 decades at 400 °C.", "one pair's passages over the highest saddle": {"100 °C": {"r²SCAN": -1.6, "PBEsol": -0.8, "RPBE": -0.3, "optB86b-vdW": -0.4}, "400 °C": {"r²SCAN": 4.8, "PBEsol": 5.2, "RPBE": 5.5, "optB86b-vdW": 5.4}, "800 °C": {"r²SCAN": 7.7, "PBEsol": 8.0, "RPBE": 8.2, "optB86b-vdW": 8.1}}}, "the lowest form, in r²SCAN": {"form": "The guest is on a site of Si, 0.3 Å from its centre. Empty site: Si (2.3 Å from the guest).", "guest's nearest atoms' distances, Å": {"Si": [2.79, 2.79, 2.95, 3.33, 3.36, 3.47, 3.5, 3.62], "Zr": [2.85, 2.85, 3.03, 3.03]}, "guest's Bader charge, e": -0.38, "guest's Bader volume, Å³": 25.9, "guest's moment, μB": 0.0, "relaxation volume, Å³": 9.2, "atoms around the guest (x y z from it, Å)": "Si 2.18 -0.01 -1.73; Si -1.74 -0.01 2.17; Zr 0.29 -2.26 -1.70; Zr -1.70 2.26 0.30; Si 2.09 -0.01 2.08; Zr 0.21 -2.18 2.09; Zr 2.10 2.18 0.21; Si 0.16 2.91 -1.61; Si -1.62 -2.94 0.19; Si 0.23 -0.02 -3.47; Si -3.49 0.03 0.21"}, "the highest saddle, in r²SCAN": {"on a hop in which": "an atom of Si moves 2.62 Å", "that atom's nearest atoms' distances, Å": {"Si": [2.47, 2.79, 2.85], "Zr": [2.67, 2.7, 3.03], "Bi": [2.98]}, "guest's nearest atoms' distances, Å": {"Si": [2.79, 2.79, 2.87, 2.98, 3.36, 3.45, 3.55, 3.58, 3.59], "Zr": [2.87, 2.88, 2.97, 2.97]}, "guest's Bader charge, e": -0.38, "guest's Bader volume, Å³": 24.3, "guest's moment, μB": 0.0, "relaxation volume, Å³": 11.3, "atoms around the guest (x y z from it, Å)": "Si -1.85 -0.01 2.08; Si 2.09 -0.03 -1.85; Si 2.03 -0.01 2.03; Zr -1.80 2.23 0.17; Zr 0.14 -2.30 -1.73; Zr 2.01 2.19 0.12; Zr 0.11 -2.19 2.01; Si -1.38 -0.26 -2.63; Si 0.09 2.87 -1.74; Si -1.73 -2.98 0.12"}, "path": {"about": "Energies here are r²SCAN's with the quicker settings, over form A, which is the lowest with the final ones. These hops can be repeated without end, and each round advances the guest by 1.84 Å along [1 0 0] on average.", "forms": {"A": {"energy, eV": 0.0, "form": "The guest is on a site of Si, 0.3 Å from its centre. Empty site: Si (2.3 Å from the guest)."}, "B": {"energy, eV": 0.7, "form": "The guest is on a site of Si, 0.03 Å from its centre. Empty site: Si (3.6 Å from the guest)."}}, "hops": [{"from": "A", "to": "B", "in which": "an atom of Si moves 2.62 Å", "top, eV": 1.06}, {"from": "B", "to": "A", "in which": "an atom of Si moves 2.62 Å", "top, eV": 1.06}, {"from": "A", "to": "A", "in which": "the guest moves 2.0 Å", "top, eV": 0.47}]}, "run_times": ["r²SCAN relaxation of the perfect supercell, in our DFT code (120 atoms): 83 s on 16 vCPUs (AMD EPYC).", "r²SCAN single points at the full cutoff, on the fine mesh with a search for lower electronic states, and on the coarse mesh, in our DFT code, 9 runs (119 to 120 atoms): 25 to 34 s each on one H100.", "single points in PBEsol, RPBE, optB86b-vdW, in our DFT code, 4 runs (119 to 120 atoms): 9 to 29 s each on one H100.", "relaxations of a reference crystal or molecule in each functional, in our DFT code, 8 runs (2 to 8 atoms): 5 to 55 s each on 8 vCPUs (AMD EPYC, Intel Xeon 6975P-C).", "a search for forms and paths with the learned potential PET-MAD-S 1.6, which only proposes structures (119 atoms): 940 s on 8 vCPUs (Intel Xeon).", "a stretch of the search for the lowest path, which is many r²SCAN relaxations and elastic bands, in our DFT code (119 atoms): 216 s on one H100.", "a search for single sites' forms with the learned potential PET-MAD-S 1.6, which only proposes structures, 2 runs (119 to 120 atoms): 173 to 481 s each on 4 vCPUs (Intel Xeon).", "r²SCAN relaxations of one site, in our DFT code, 2 runs (119 to 120 atoms): 168 to 427 s each on 8 vCPUs (AMD EPYC, AMD EPYC 9755)."]}